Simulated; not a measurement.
{"formula": "CoGa0.5Zr0.5", "space_group": "Pm-3m", "property": "random alloy", "of": {"alloy": "CoGa1-xZrx", "x": 0.5}, "method": {"name": "r²SCAN on a special quasirandom cell of 60 atoms, at 0 K and without the entropy of mixing", "program": "The DFT code, and icet 4.0 for the arrangement", "known_error": "We have no test on such alloys, and in our tests on eight alloys of two metals, the mixing energy missed the measured or fitted one by 17 meV per atom on average, and by 48 in Cu–Au."}, "notes": ["In our tests on small cells of metals, the k-points left errors of up to 4 meV per atom in the mixing energy. That couldn't be checked here, and the error may be larger.", "In our tests on metals, r²SCAN made strong magnets' moments 14% too large on average, and gave moments to many that have no magnetic order, which can also shift a mixing energy.", "The distances are means over each shared site's 8 nearest atoms.", "r²SCAN puts the magnetic metals Cr, Fe and Co too low in energy beside many of their compounds, so one that has been made can seem unstable, most of all where that element is among its competing phases. In our tests, the formation energies of CoSb, Co₂P, Zr₂Co, HfCo₂, FeGe, FeSi and Cr₃Si lay about 0.1 to 0.2 eV per atom above measured ones, but those of Pt's alloys with Cr or Fe (CrPt₃, FePt, FePt₃ and Fe₃Pt) lay about as far below."], "caution": "Some of these results are doubtful; see the notes after them.", "structure": {"cell": {"a": 3.038}, "sites": [["Co", "1a", 0, 0, 0], [{"Ga": 0.5, "Zr": 0.5}, "1b", 0.5, 0.5, 0.5]], "relaxed_in": "r²SCAN", "starting_structure": "one between the relaxed CoGa and ZrCo, both begun in the structure of CoGa, which is a measured one from the Crystallography Open Database"}, "values": {"mixing_energy_meV_per_atom": -7.9, "interaction_parameter_eV_per_shared_site": -0.063, "formation_energy_eV_per_atom": -0.261, "net_spin_moment_μB_per_atom": 0.34, "mean_sizes_of_spin_moments_in_atomic_spheres_μB": {"Co": 1.0, "Zr": 0.2}, "density_g_per_cm3": 8.25, "volume_Å3_per_atom": 14.03, "volume_above_vegards_law_percent": 0.6, "mean_nearest_neighbour_distances_Å": {"Co–Ga": 2.6, "Co–Zr": 2.67}}, "ground_state": {"method": "r²SCAN", "program": "dft", "energy_above_hull_meV_per_atom": 172}, "notes_on_the_results": {"notes": ["Those differ slightly, which adds to the error of any difference between the runs, and can by itself fail a check.", "Among measured and predicted phases the hull is of Co2ZrGa (Fm-3m), and lies 180 meV per atom below the end members in this structure, from which the mixing energy is taken.", "The cell's spins were started in the ferromagnetic order that was found for ZrCo. Another cell, which was started in CoGa's order, gave a mixing energy of −1.6 meV per atom, at x = 0.5. No other start was tried, so a lower state may exist, and a real alloy's spins may be disordered. The mixing energy is taken from each end member's own lowest state, which for CoGa is antiferromagnetic.", "Of its spins, 8 of the 8 on Zr ended against the net moment, and none had turned over.", "The structure is the supercell's average, in CoGa's symmetry, and the atoms lie up to 0.21 Å from its sites. A learned potential took the relaxation's first steps, and DFT finished it.", "The formation energy is relative to ferromagnetic fcc Co (lower in r²SCAN than its usual form), α-Ga and ω-Zr (lower in r²SCAN than its usual form).", "The crystal lies 172 meV per atom above another structure of this formula, one from the Materials Project in space group Fm-3m. That structure has a formation energy of −0.434 eV per atom and 13.9 Å³ per atom, and is listed with 4 atoms in its primitive cell. On its own mesh of k-points, that structure's gap is zero in r²SCAN."]}, "run_times": {"this_property": ["r²SCAN single point, 8 runs: from 3 s (2 atoms, 500 k-points, spin-polarised) to 40 s (8 atoms, 864 k-points, spin-polarised, light settings) on 4 vCPUs, summing to 88 s.", "r²SCAN relaxation, 6 runs (spin-polarised): from 5 s (2 atoms, 3,456 k-points, 5 steps) to 57 s (4 atoms, 4,320 k-points, 5 steps) on 4 vCPUs, summing to 2.3 min.", "r²SCAN single point with band energies (4 atoms, 4,536 k-points, bands at 369 k-points, spin-polarised): 20 s on 16 vCPUs (Intel Xeon).", "The learned potential PET-OMat, first guess at the structure, which DFT may not use (2 atoms): 7 s on 4 vCPUs (AMD EPYC).", "r²SCAN single point, 12 runs: from 3 s (2 atoms, 256 k-points, spin-polarised) to 25 s (4 atoms, 1,024 k-points, spin-polarised, light settings) on 4 vCPUs (Intel Xeon), summing to 2.3 min.", "r²SCAN single point, 6 runs (spin-polarised): from 24 s (2 atoms, 3,600 k-points) to 21 min (60 atoms, 120 k-points) on 16 vCPUs (Intel Xeon), summing to 34 min.", "r²SCAN relaxation, 4 runs (2 atoms, spin-polarised): from 8 s (11×11×11 k-mesh, 2 steps) to 11 s (6,912 k-points, 4 steps) on 4 vCPUs (Intel Xeon), summing to 37 s.", "r²SCAN relaxation, 4 runs (spin-polarised): from 12 s (8 atoms, 256 k-points, 6 steps) to 20 min (60 atoms, 60 k-points, 4 steps) on 16 vCPUs (Intel Xeon), summing to 29 min.", "r²SCAN single point, 2 runs (2 atoms, spin-polarised): 3 s (256 k-points) and 7 s (2,048 k-points, light settings) on 4 vCPUs (Intel Xeon).", "r²SCAN single point with band energies (2 atoms, 6,912 k-points, bands at 231 k-points, spin-polarised): 15 s on 4 vCPUs (Intel Xeon).", "The learned potential PET-OMat, relaxations of the shaken end members, with the choice of their supercell, 2 runs (60 atoms): 18 s each on 4 vCPUs (AMD EPYC).", "icet and the learned potential PET-OMat, search for a special quasirandom structure, and its relaxation to start DFT from, 2 runs (60 atoms): 32 s each on 4 vCPUs (AMD EPYC).", "Together these used 17 vCPU-hours.", "Its runs, timed or not, include those on its pure end members."]}}